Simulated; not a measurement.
{"formula": "Li5VO4", "space_group": "P-1", "property": "Bader charges", "method": {"name": "r²SCAN+U (U = 1 eV on V), with Bader's analysis of the density", "program": "our DFT code", "known_error": "In our tests on over 100 crystals, our DFT code's and VASP's mean charges of an element differed by 0.01 e in the median, and by about 0.3 e at most, in perchlorates, where our DFT code's match a calculation with all the electrons."}, "notes": ["A Bader charge is not an oxidation state: in a salt it's usually smaller, and in an alloy it also counts how the atoms share the space.", "Our own script averages the atoms' charges, and gives any maximum of the density on a bond between two like atoms of a non-metal or metalloid to those atoms.", "The remaining notes are on the crystal's structure and ground state.", "In our tests on oxides, the gap in r²SCAN with a U missed measured ones by 0.5 eV on average, and was about as often too wide as too narrow.", "r²SCAN+U can choose the wrong magnetic order, or give one to a crystal that really has none.", "With a U, an order of the d orbitals can distort a crystal far more than it really does."], "values": {"mean_charges_e": {"Li": 0.87, "V": 1.87, "O": -1.56}, "mean_basin_volumes_Å3": {"Li": 2.8, "V": 8.3, "O": 15.1}}, "structure": {"cell": {"a": 3.106, "b": 5.05, "c": 5.261, "alpha": 88.12, "beta": 88.49, "gamma": 88.94}, "sites": [["Li", "1a", 0, 0, 0], ["Li", "2i", 0.0057, 0.6224, 0.6753], ["Li", "2i", 0.4966, 0.6575, 0.1522], ["V", "1f", 0.5, 0, 0.5], ["O", "2i", 0.0128, 0.225, 0.6595], ["O", "2i", 0.4962, 0.7554, 0.8101]], "relaxed_in": "r²SCAN+U (U = 1 eV on V)", "starting_structure": "a calculated one from the Open Quantum Materials Database"}, "ground_state": {"method": "r²SCAN+U", "program": "our DFT code", "energy_above_hull_meV_per_atom": 29, "magnetic_order": "antiferromagnetic"}, "notes_on_the_results": {"notes": ["The remaining notes are on the crystal's structure and ground state.", "The crystal's relaxation began in space group P2/m with 10 atoms in the primitive cell, and didn't keep that symmetry."]}, "run_times": {"this_property": ["Our DFT code, r²SCAN+U single point with Bader charges (20 atoms, 240 k-points, spin-polarised): 30 s on 16 vCPUs (Intel Xeon)."]}}